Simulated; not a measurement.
{"formula": "PbYbCuSe3", "space_group": "Cmcm", "property": "a calculation that gave no result", "of": {"calculation": "small strains"}, "method": {"name": "small strains, for the crystal as relaxed in r²SCAN", "program": "The DFT code for the ground state"}, "notes": ["The remaining notes are on the crystal's structure and ground state.", "r²SCAN binds trivalent Yb too weakly, by about 0.6 eV for each Yb atom beyond its usual error, and divalent YbCl₂ by 0.4, in our tests against measurement. It also puts Yb's filled 4f levels too high, which narrows the gap of a compound of divalent Yb or closes it.", "r²SCAN can give a metal moments that are too large, or that the real one lacks, and can choose the wrong order."], "caution": "The crystal's structure or ground state is in some doubt; see the notes after the results.", "structure": {"cell": {"a": 4.014, "b": 13.619, "c": 10.598}, "sites": [["Pb", "4c", 0, 0.2403, 0.25], ["Yb", "4a", 0, 0, 0], ["Cu", "4c", 0, 0.5283, 0.25], ["Se", "4c", 0, 0.9232, 0.25], ["Se", "8f", 0, 0.3608, 0.5691]], "relaxed_in": "r²SCAN", "starting_structure": "a calculated one from the Materials Project"}, "ground_state": {"method": "r²SCAN", "program": "dft", "energy_above_hull_meV_per_atom": 13, "magnetic_order": "antiferromagnetic"}, "notes_on_the_results": {"notes": ["A strained cell's electrons did not reach self-consistency.", "The remaining notes are on the crystal's structure and ground state.", "In its magnetic order, a distortion shifts atoms by up to 0.04 Å, which is averaged out in the structure that is given.", "With an open 4f shell on Yb, the crystal may really have a gap: in our tests r²SCAN left none in NaYbS₂, to which HSE06 gave 2.2 eV.", "Spin–orbit coupling takes the ground state's density of states at the Fermi level from 0.57 to 0.70 per eV per atom."]}, "run_times": {"this_calculation": ["r²SCAN relaxation in a fixed cell for the elastic constants, 5 runs (24 atoms, 210 k-points, spin-polarised): from 19 min (6 steps) to 93 min (10 steps) on 16 vCPUs (AMD EPYC), summing to 3.6 h.", "r²SCAN relaxation in a fixed cell for the elastic constants, with its SCF unconverged, 5 runs (24 atoms, 210 k-points, spin-polarised): 15 to 45 min each on 16 vCPUs (AMD EPYC), summing to 2.2 h.", "Together these used 92 vCPU-hours."]}}